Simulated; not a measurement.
{"formula": "C4H4Li2O6", "space_group": "C222_1", "property": "infrared spectrum", "method": {"name": "r²SCAN+rVV10, from the harmonic vibrations at Γ and the Born charges, with the response to a field in r²SCAN", "program": "dft", "known_error": "In our tests of r²SCAN on 200 measured infrared and Raman lines of 41 crystals, half of the frequencies were within 1.6% and nine in ten within 7%, soft ones worst, but no intensity was compared with a measurement."}, "notes": ["By symmetry, the optical modes are 24A, seen in Raman spectra alone; and 23B1 + 23B2 + 23B3, seen in both Raman and infrared spectra.", "Only a few kinds of bond are examined in naming a mode's motion, so it may also stretch others.", "The lines are at their harmonic, transverse frequencies. Stability away from Γ wasn't calculated. Intensities are areas, averaged over directions and for a mole of the formula as it's written. A relative one has the largest as 100, and is null where symmetry forbids the line. Brackets give the direction of the field that is absorbed. Only the main shares of the kinetic energy are given.", "Harmonic stretches of bonds to H lie several per cent above the real ones.", "The remaining notes are on the crystal's structure and ground state.", "Another structure of this formula may hold other molecules, as an isomer does, and then isn't a form of the same compound.", "The gap in r²SCAN+rVV10 is typically 20 to 30% too narrow, by our tests."], "caution": "Some of these results are doubtful; see the notes after them.", "values": {"infrared_active_lines": 69, "strongest_line_cm-1": 3165, "its_intensity_km_per_mol": 4490, "total_intensity_km_per_mol": 10314, "highest_polar_longitudinal_frequency_cm-1": 3262, "lines": [{"frequency_cm-1": 37, "symmetry": "B1 (∥ c)", "relative_intensity": 0, "raman_active": true, "kinetic_energy": "O 68%, C 21%", "motion": "turns C₄H₄O₆ groups"}, {"frequency_cm-1": 78, "symmetry": "A", "relative_intensity": null, "raman_active": true, "kinetic_energy": "O 66%, C 26%", "motion": "shifts C₄H₄O₆ groups"}, {"frequency_cm-1": 78, "symmetry": "B3 (∥ a)", "relative_intensity": 0, "raman_active": true, "kinetic_energy": "O 73%, C 19%", "motion": "turns C₄H₄O₆ groups"}, {"frequency_cm-1": 81, "symmetry": "B1 (∥ c)", "relative_intensity": 0, "raman_active": true, "kinetic_energy": "O 60%, C 34%", "motion": "shifts C₄H₄O₆ groups"}, {"frequency_cm-1": 101, "symmetry": "A", "relative_intensity": null, "raman_active": true, "kinetic_energy": "O 66%, C 20%", "motion": "turns C₄H₄O₆ groups"}, {"frequency_cm-1": 108, "symmetry": "B2 (∥ b)", "relative_intensity": 0, "raman_active": true, "kinetic_energy": "O 78%, C 16%", "motion": "turns C₄H₄O₆ groups"}, {"frequency_cm-1": 123, "symmetry": "B3 (∥ a)", "relative_intensity": 0, "raman_active": true, "kinetic_energy": "O 73%, C 22%"}, {"frequency_cm-1": 148, "symmetry": "A", "relative_intensity": null, "raman_active": true, "kinetic_energy": "O 88%", "motion": "bends C₄H₄O₆ groups"}, {"frequency_cm-1": 160, "symmetry": "B3 (∥ a)", "relative_intensity": 0, "raman_active": true, "kinetic_energy": "O 82%"}, {"frequency_cm-1": 171, "symmetry": "B1 (∥ c)", "relative_intensity": 0, "raman_active": true, "kinetic_energy": "O 85%", "motion": "bends C₄H₄O₆ groups"}, {"frequency_cm-1": 178, "symmetry": "B2 (∥ b)", "relative_intensity": 0, "raman_active": true, "kinetic_energy": "O 66%, Li 20%", "motion": "bends C₄H₄O₆ groups"}, {"frequency_cm-1": 191, "symmetry": "B3 (∥ a)", "relative_intensity": 0, "raman_active": true, "kinetic_energy": "O 64%, Li 16%", "motion": "bends C₄H₄O₆ groups"}, {"frequency_cm-1": 205, "symmetry": "B1 (∥ c)", "relative_intensity": 0, "raman_active": true, "kinetic_energy": "O 76%", "motion": "bends C₄H₄O₆ groups"}, {"frequency_cm-1": 216, "symmetry": "B2 (∥ b)", "relative_intensity": 0, "raman_active": true, "kinetic_energy": "O 85%", "motion": "bends C₄H₄O₆ groups"}, {"frequency_cm-1": 236, "symmetry": "A", "relative_intensity": null, "raman_active": true, "kinetic_energy": "O 82%", "motion": "bends C₄H₄O₆ groups"}, {"frequency_cm-1": 248, "symmetry": "B3 (∥ a)", "relative_intensity": 2, "raman_active": true, "kinetic_energy": "O 75%"}, {"frequency_cm-1": 251, "symmetry": "B1 (∥ c)", "relative_intensity": 0, "raman_active": true, "kinetic_energy": "O 90%", "motion": "turns C₄H₄O₆ groups"}, {"frequency_cm-1": 257, "symmetry": "B2 (∥ b)", "relative_intensity": 0, "raman_active": true, "kinetic_energy": "O 91%", "motion": "bends C₄H₄O₆ groups"}, {"frequency_cm-1": 259, "symmetry": "A", "relative_intensity": null, "raman_active": true, "kinetic_energy": "O 77%", "motion": "bends C₄H₄O₆ groups"}, {"frequency_cm-1": 277, "symmetry": "B2 (∥ b)", "relative_intensity": 0, "raman_active": true, "kinetic_energy": "O 83%", "motion": "bends C₄H₄O₆ groups"}, {"frequency_cm-1": 290, "symmetry": "A", "relative_intensity": null, "raman_active": true, "kinetic_energy": "O 78%", "motion": "bends C₄H₄O₆ groups"}, {"frequency_cm-1": 342, "symmetry": "B3 (∥ a)", "relative_intensity": 0, "raman_active": true, "kinetic_energy": "O 55%, Li 37%", "motion": "bends C₄H₄O₆ groups"}, {"frequency_cm-1": 357, "symmetry": "A", "relative_intensity": null, "raman_active": true, "kinetic_energy": "O 48%, Li 42%", "motion": "bends C₄H₄O₆ groups"}, {"frequency_cm-1": 359, "symmetry": "B1 (∥ c)", "relative_intensity": 1, "raman_active": true, "kinetic_energy": "O 51%, Li 35%", "motion": "bends C₄H₄O₆ groups"}, {"frequency_cm-1": 382, "symmetry": "B2 (∥ b)", "relative_intensity": 0, "raman_active": true, "kinetic_energy": "O 43%, Li 42%"}, {"frequency_cm-1": 417, "symmetry": "A", "relative_intensity": null, "raman_active": true, "kinetic_energy": "Li 71%, O 15%"}, {"frequency_cm-1": 419, "symmetry": "B3 (∥ a)", "relative_intensity": 3, "raman_active": true, "kinetic_energy": "Li 69%, O 19%"}, {"frequency_cm-1": 431, "symmetry": "B1 (∥ c)", "relative_intensity": 3, "raman_active": true, "kinetic_energy": "Li 68%, O 16%"}, {"frequency_cm-1": 446, "symmetry": "B3 (∥ a)", "relative_intensity": 0, "raman_active": true, "kinetic_energy": "Li 56%, O 32%"}, {"frequency_cm-1": 453, "symmetry": "A", "relative_intensity": null, "raman_active": true, "kinetic_energy": "Li 51%, O 40%"}, {"frequency_cm-1": 463, "symmetry": "B2 (∥ b)", "relative_intensity": 0, "raman_active": true, "kinetic_energy": "Li 56%, O 36%"}, {"frequency_cm-1": 475, "symmetry": "B1 (∥ c)", "relative_intensity": 2, "raman_active": true, "kinetic_energy": "Li 54%, O 38%"}, {"frequency_cm-1": 499, "symmetry": "B1 (∥ c)", "relative_intensity": 0, "raman_active": true, "kinetic_energy": "O 55%, Li 26%, C 16%", "motion": "bends C₄H₄O₆ groups"}, {"frequency_cm-1": 503, "symmetry": "B3 (∥ a)", "relative_intensity": 0, "raman_active": true, "kinetic_energy": "O 58%, Li 23%, C 16%", "motion": "bends C₄H₄O₆ groups"}, {"frequency_cm-1": 504, "symmetry": "B2 (∥ b)", "relative_intensity": 3, "raman_active": true, "kinetic_energy": "Li 62%, O 32%"}, {"frequency_cm-1": 534, "symmetry": "B2 (∥ b)", "relative_intensity": 5, "raman_active": true, "kinetic_energy": "Li 42%, O 41%"}, {"frequency_cm-1": 547, "symmetry": "A", "relative_intensity": null, "raman_active": true, "kinetic_energy": "O 47%, Li 35%", "motion": "bends C₄H₄O₆ groups"}, {"frequency_cm-1": 559, "symmetry": "B1 (∥ c)", "relative_intensity": 4, "raman_active": true, "kinetic_energy": "Li 60%, C 20%, O 18%"}, {"frequency_cm-1": 569, "symmetry": "B3 (∥ a)", "relative_intensity": 3, "raman_active": true, "kinetic_energy": "Li 59%, O 27%"}, {"frequency_cm-1": 569, "symmetry": "A", "relative_intensity": null, "raman_active": true, "kinetic_energy": "O 47%, Li 44%"}, {"frequency_cm-1": 585, "symmetry": "B1 (∥ c)", "relative_intensity": 0, "raman_active": true, "kinetic_energy": "O 47%, C 37%", "motion": "bends C₄H₄O₆ groups"}, {"frequency_cm-1": 585, "symmetry": "B2 (∥ b)", "relative_intensity": 2, "raman_active": true, "kinetic_energy": "Li 46%, O 39%"}, {"frequency_cm-1": 590, "symmetry": "B3 (∥ a)", "relative_intensity": 1, "raman_active": true, "kinetic_energy": "C 48%, O 43%", "motion": "bends C₄H₄O₆ groups"}, {"frequency_cm-1": 621, "symmetry": "B2 (∥ b)", "relative_intensity": 2, "raman_active": true, "kinetic_energy": "C 56%, O 30%", "motion": "bends C₄H₄O₆ groups"}, {"frequency_cm-1": 628, "symmetry": "A", "relative_intensity": null, "raman_active": true, "kinetic_energy": "C 57%, O 31%", "motion": "bends C₄H₄O₆ groups"}, {"frequency_cm-1": 708, "symmetry": "B1 (∥ c)", "relative_intensity": 0, "raman_active": true, "kinetic_energy": "O 47%, C 39%", "motion": "bends C₄H₄O₆ groups"}, {"frequency_cm-1": 713, "symmetry": "B3 (∥ a)", "relative_intensity": 2, "raman_active": true, "kinetic_energy": "O 47%, C 38%", "motion": "bends C₄H₄O₆ groups"}, {"frequency_cm-1": 750, "symmetry": "B1 (∥ c)", "relative_intensity": 5, "raman_active": true, "kinetic_energy": "H 93%", "motion": "bends C₄H₄O₆ groups"}, {"frequency_cm-1": 784, "symmetry": "B3 (∥ a)", "relative_intensity": 0, "raman_active": true, "kinetic_energy": "H 90%", "motion": "bends C₄H₄O₆ groups"}, {"frequency_cm-1": 798, "symmetry": "B2 (∥ b)", "relative_intensity": 0, "raman_active": true, "kinetic_energy": "C 37%, H 34%, O 28%", "motion": "bends C₄H₄O₆ groups"}, {"frequency_cm-1": 809, "symmetry": "A", "relative_intensity": null, "raman_active": true, "kinetic_energy": "H 37%, C 36%, O 27%", "motion": "bends C₄H₄O₆ groups"}, {"frequency_cm-1": 817, "symmetry": "B2 (∥ b)", "relative_intensity": 0, "raman_active": true, "kinetic_energy": "H 56%, O 28%, C 16%", "motion": "bends C₄H₄O₆ groups"}, {"frequency_cm-1": 823, "symmetry": "A", "relative_intensity": null, "raman_active": true, "kinetic_energy": "H 54%, O 28%, C 17%", "motion": "bends C₄H₄O₆ groups"}, {"frequency_cm-1": 860, "symmetry": "B1 (∥ c)", "relative_intensity": 0, "raman_active": true, "kinetic_energy": "C 60%, O 31%", "motion": "bends C₄H₄O₆ groups"}, {"frequency_cm-1": 869, "symmetry": "A", "relative_intensity": null, "raman_active": true, "kinetic_energy": "C 48%, O 28%, H 24%"}, {"frequency_cm-1": 869, "symmetry": "B3 (∥ a)", "relative_intensity": 0, "raman_active": true, "kinetic_energy": "C 61%, O 29%", "motion": "bends C₄H₄O₆ groups"}, {"frequency_cm-1": 869, "symmetry": "B2 (∥ b)", "relative_intensity": 0, "raman_active": true, "kinetic_energy": "C 47%, O 29%, H 24%"}, {"frequency_cm-1": 943, "symmetry": "B3 (∥ a)", "relative_intensity": 0, "raman_active": true, "kinetic_energy": "C 50%, O 42%", "motion": "stretches C–C"}, {"frequency_cm-1": 943, "symmetry": "B1 (∥ c)", "relative_intensity": 0, "raman_active": true, "kinetic_energy": "C 51%, O 40%", "motion": "stretches C–C"}, {"frequency_cm-1": 1008, "symmetry": "A", "relative_intensity": null, "raman_active": true, "kinetic_energy": "C 55%, H 23%, O 23%", "motion": "stretches C–C antisymmetrically"}, {"frequency_cm-1": 1008, "symmetry": "B2 (∥ b)", "relative_intensity": 0, "raman_active": true, "kinetic_energy": "C 55%, H 23%, O 22%", "motion": "stretches C–C antisymmetrically"}, {"frequency_cm-1": 1071, "symmetry": "B1 (∥ c)", "relative_intensity": 0, "raman_active": true, "kinetic_energy": "C 58%, O 33%", "motion": "stretches C–O"}, {"frequency_cm-1": 1073, "symmetry": "B3 (∥ a)", "relative_intensity": 5, "raman_active": true, "kinetic_energy": "C 58%, O 33%", "motion": "stretches C–O"}, {"frequency_cm-1": 1107, "symmetry": "B2 (∥ b)", "relative_intensity": 2, "raman_active": true, "kinetic_energy": "C 69%, O 26%", "motion": "stretches C–O"}, {"frequency_cm-1": 1108, "symmetry": "A", "relative_intensity": null, "raman_active": true, "kinetic_energy": "C 70%, O 25%", "motion": "stretches C–O"}, {"frequency_cm-1": 1248, "symmetry": "B3 (∥ a)", "relative_intensity": 0, "raman_active": true, "kinetic_energy": "H 76%, C 21%", "motion": "bends C₄H₄O₆ groups"}, {"frequency_cm-1": 1248, "symmetry": "B1 (∥ c)", "relative_intensity": 0, "raman_active": true, "kinetic_energy": "H 76%, C 21%", "motion": "bends C₄H₄O₆ groups"}, {"frequency_cm-1": 1251, "symmetry": "A", "relative_intensity": null, "raman_active": true, "kinetic_energy": "H 57%, C 38%", "motion": "bends C₄H₄O₆ groups"}, {"frequency_cm-1": 1251, "symmetry": "B2 (∥ b)", "relative_intensity": 0, "raman_active": true, "kinetic_energy": "H 57%, C 38%", "motion": "bends C₄H₄O₆ groups"}, {"frequency_cm-1": 1334, "symmetry": "A", "relative_intensity": null, "raman_active": true, "kinetic_energy": "H 90%", "motion": "bends C₄H₄O₆ groups"}, {"frequency_cm-1": 1335, "symmetry": "B2 (∥ b)", "relative_intensity": 0, "raman_active": true, "kinetic_energy": "H 90%", "motion": "bends C₄H₄O₆ groups"}, {"frequency_cm-1": 1339, "symmetry": "B3 (∥ a)", "relative_intensity": 5, "raman_active": true, "kinetic_energy": "H 84%", "motion": "bends C₄H₄O₆ groups"}, {"frequency_cm-1": 1341, "symmetry": "B1 (∥ c)", "relative_intensity": 0, "raman_active": true, "kinetic_energy": "H 84%", "motion": "bends C₄H₄O₆ groups"}, {"frequency_cm-1": 1407, "symmetry": "B1 (∥ c)", "relative_intensity": 8, "raman_active": true, "kinetic_energy": "C 57%, O 36%", "motion": "stretches C–O symmetrically"}, {"frequency_cm-1": 1428, "symmetry": "B3 (∥ a)", "relative_intensity": 8, "raman_active": true, "kinetic_energy": "C 58%, O 35%", "motion": "stretches C–O symmetrically"}, {"frequency_cm-1": 1438, "symmetry": "B2 (∥ b)", "relative_intensity": 2, "raman_active": true, "kinetic_energy": "C 50%, O 32%, H 18%", "motion": "stretches C–O symmetrically"}, {"frequency_cm-1": 1441, "symmetry": "A", "relative_intensity": null, "raman_active": true, "kinetic_energy": "C 51%, O 32%, H 17%", "motion": "stretches C–O symmetrically"}, {"frequency_cm-1": 1490, "symmetry": "B1 (∥ c)", "relative_intensity": 0, "raman_active": true, "kinetic_energy": "H 81%", "motion": "bends C₄H₄O₆ groups"}, {"frequency_cm-1": 1490, "symmetry": "B3 (∥ a)", "relative_intensity": 2, "raman_active": true, "kinetic_energy": "H 82%", "motion": "bends C₄H₄O₆ groups"}, {"frequency_cm-1": 1497, "symmetry": "A", "relative_intensity": null, "raman_active": true, "kinetic_energy": "H 68%, C 22%", "motion": "bends C₄H₄O₆ groups"}, {"frequency_cm-1": 1499, "symmetry": "B2 (∥ b)", "relative_intensity": 0, "raman_active": true, "kinetic_energy": "H 68%, C 22%", "motion": "bends C₄H₄O₆ groups"}, {"frequency_cm-1": 1602, "symmetry": "B3 (∥ a)", "relative_intensity": 13, "raman_active": true, "kinetic_energy": "C 72%, O 27%", "motion": "stretches C–O antisymmetrically"}, {"frequency_cm-1": 1607, "symmetry": "B1 (∥ c)", "relative_intensity": 5, "raman_active": true, "kinetic_energy": "C 72%, O 26%", "motion": "stretches C–O antisymmetrically"}, {"frequency_cm-1": 1609, "symmetry": "A", "relative_intensity": null, "raman_active": true, "kinetic_energy": "C 71%, O 27%", "motion": "stretches C–O antisymmetrically"}, {"frequency_cm-1": 1624, "symmetry": "B2 (∥ b)", "relative_intensity": 24, "raman_active": true, "kinetic_energy": "C 71%, O 27%", "motion": "stretches C–O antisymmetrically"}, {"frequency_cm-1": 3016, "symmetry": "B1 (∥ c)", "relative_intensity": 0, "raman_active": true, "kinetic_energy": "H 92%", "motion": "stretches C–H"}, {"frequency_cm-1": 3016, "symmetry": "B3 (∥ a)", "relative_intensity": 1, "raman_active": true, "kinetic_energy": "H 92%", "motion": "stretches C–H"}, {"frequency_cm-1": 3026, "symmetry": "A", "relative_intensity": null, "raman_active": true, "kinetic_energy": "H 92%", "motion": "stretches C–H"}, {"frequency_cm-1": 3026, "symmetry": "B2 (∥ b)", "relative_intensity": 0, "raman_active": true, "kinetic_energy": "H 92%", "motion": "stretches C–H"}, {"frequency_cm-1": 3161, "symmetry": "B1 (∥ c)", "relative_intensity": 2, "raman_active": true, "kinetic_energy": "H 93%", "motion": "stretches O–H"}, {"frequency_cm-1": 3161, "symmetry": "B2 (∥ b)", "relative_intensity": 5, "raman_active": true, "kinetic_energy": "H 93%", "motion": "stretches O–H"}, {"frequency_cm-1": 3163, "symmetry": "A", "relative_intensity": null, "raman_active": true, "kinetic_energy": "H 93%", "motion": "stretches O–H"}, {"frequency_cm-1": 3165, "symmetry": "B3 (∥ a)", "relative_intensity": 100, "raman_active": true, "kinetic_energy": "H 93%", "motion": "stretches O–H"}]}, "structure": {"cell": {"a": 5.544, "b": 9.076, "c": 11.794}, "sites": [["Li", "8c", 0.0937, 0.2062, 0.0679], ["H", "8c", 0.0799, 0.4174, 0.8399], ["H", "8c", 0.1355, 0.077, 0.6475], ["C", "8c", 0.027, 0.4709, 0.1852], ["C", "8c", 0.2056, 0.4296, 0.3763], ["O", "8c", 0.119, 0.0163, 0.1345], ["O", "8c", 0.2097, 0.3113, 0.4321], ["O", "8c", 0.21, 0.369, 0.1556]], "relaxed_in": "r²SCAN+rVV10", "starting_structure": "a measured one from the Crystallography Open Database"}, "ground_state": {"method": "r²SCAN+rVV10", "program": "dft", "energy_above_hull_meV_per_atom": 134, "magnetic_order": "none"}, "notes_on_the_results": {"notes": ["The Born charges, as means over directions and each element's atoms, are 1.06 for Li, 0.36 for H, 1.00 for C and −1.26 for O. A line's dipole needn't follow from the mean Born charges, since their principal values run from 0.81 to 1.35 for Li, from −0.05 to 1.57 for H, from −0.16 to 2.61 for C and from −2.30 to −0.64 for O.", "The lowest vibration at Γ, at 37 cm⁻¹, is too near zero to tell whether the crystal would distort.", "The remaining notes are on the crystal's structure and ground state.", "Another structure of this formula, a measured one (COD 4508049) in space group P2_1/c, lies 10 meV per atom below the crystal."]}, "run_times": {"this_property": ["r²SCAN+rVV10 finite-difference Γ-point phonons with their ground state (32 atoms, 30 k-points): 2.5 min on 16 vCPUs (AMD EPYC).", "r²SCAN DFPT permittivity and Born charges with their ground state (32 atoms, 30 k-points, further k-points of its own for the field's response): 12 s on 16 vCPUs (AMD EPYC).", "Together these used 44 vCPU-minutes."]}}